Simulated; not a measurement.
{"formula": "Ba3LuRu2O9", "space_group": "P6_3/mmc", "property": "Bader charges", "method": {"name": "r²SCAN, with Bader's analysis of the density", "program": "our DFT code", "known_error": "In our tests on over 100 crystals, our DFT code's and VASP's mean charges of an element differed by 0.01 e in the median, and by about 0.3 e at most, in perchlorates, where our DFT code's match a calculation with all the electrons."}, "notes": ["Sites are numbered by element in the order of the structure's list, and are given only where an element's atoms differ by 0.05 e or more.", "A Bader charge is not an oxidation state: in a salt it's usually smaller, and in an alloy it also counts how the atoms share the space.", "Our own script averages the atoms' charges, and gives any maximum of the density on a bond between two like atoms of a non-metal or metalloid to those atoms.", "The remaining notes are on the crystal's structure and ground state.", "r²SCAN can choose the wrong magnetic order, or give one to a crystal that really has none."], "caution": "The crystal's structure or ground state is in some doubt; see the notes after the results.", "structure": {"cell": {"a": 5.881, "c": 14.334}, "sites": [["Ba", "2b", 0, 0, 0.25], ["Ba", "4f", "1/3", "2/3", 0.0959], ["Lu", "2a", 0, 0, 0], ["Ru", "4f", "1/3", "2/3", 0.6608], ["O", "6h", 0.5111, 0.0222, 0.25], ["O", "12k", 0.1742, 0.3484, 0.587]], "relaxed_in": "r²SCAN", "starting_structure": "a calculated one from the Materials Project"}, "values": {"mean_charges_e": {"Ba": 1.61, "Lu": 2.17, "Ru": 1.93, "O": -1.21}, "charges_of_unlike_sites_e": {"O1": -1.15, "O2": -1.23}, "mean_basin_volumes_Å3": {"Ba": 22.5, "Lu": 11.2, "Ru": 9.9, "O": 12.9}}, "ground_state": {"method": "r²SCAN", "program": "our DFT code", "energy_above_hull_meV_per_atom": 0, "magnetic_order": "antiferromagnetic"}, "notes_on_the_results": {"notes": ["The remaining notes are on the crystal's structure and ground state.", "Without a U, the gap in r²SCAN of a compound with moments on an open d shell can be several times too narrow.", "The ground state leaves out spin–orbit coupling, which is strong on Ru, and can change or remove the moments, and with them the order and any gap."]}, "run_times": {"this_property": ["Our DFT code, r²SCAN single point with Bader charges (30 atoms, 147 k-points, spin-polarised): 66 s on 16 vCPUs (AMD EPYC)."]}}